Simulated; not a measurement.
{"formula": "Ag2Al2TeSe3", "space_group": "C2", "property": "quasiparticle band gap", "method": {"name": "G₀W₀ from r²SCAN with the DFT code's correction for the incomplete basis, without phonons or spin–orbit coupling, but for the values that name the coupling", "program": "The DFT code, with the basis correction from", "known_error": "In our tests on 29 compounds of Ag, G₀W₀ from r²SCAN with the basis correction and the self-energy's diagonal alone missed 16 measured band gaps by 0.2 eV on average (by 7% in the median) and by 0.4 at worst, and was too wide in 4 and too narrow in 12. It lay from 0.27 eV below to 0.70 eV above the 13 measured optical gaps, which excitons can lower, and differed from them by 9% in the median. Spin–orbit coupling was included in those tests."}, "notes": ["For the gap with spin–orbit coupling, each band edge is moved as the coupling moves it in r²SCAN."], "values": {"band_gap_eV": 2.62, "gap_type": "direct", "valence_top_at": "Γ", "conduction_bottom_at": "Γ", "least_direct_gap_eV": 2.62, "numerical_error_eV": 0.25, "quasiparticle_weight_at_valence_top": 0.77, "quasiparticle_weight_at_conduction_bottom": 0.8, "gap_between_the_same_states_in_r²SCAN_eV": 1.72, "gap_between_the_same_states_with_bare_exchange_eV": 8.2, "band_gap_with_spin_orbit_eV": 2.56, "least_direct_gap_with_spin_orbit_eV": 2.56}, "structure": {"cell": {"a": 12.573, "b": 6.013, "c": 6.137, "beta": 117.71}, "sites": [["Ag", "4c", 0.133, 0, 0.873], ["Al", "4c", 0.129, 0.5251, 0.3892], ["Te", "2a", 0, 0.2886, 0], ["Se", "2b", 0, 0.7369, 0.5], ["Se", "4c", 0.2495, 0.2697, 0.7107]], "relaxed_in": "r²SCAN+rVV10", "starting_structure": "a calculated one from the Open Quantum Materials Database"}, "ground_state": {"method": "r²SCAN+rVV10", "program": "dft", "energy_above_hull_meV_per_atom": 29, "band_gap_eV": 1.68, "band_gap_with_spin_orbit_eV": 1.62, "magnetic_order": "none"}, "notes_on_the_results": {"notes": ["G₀W₀ starts from r²SCAN without rVV10, whose gap on this structure is 1.72 eV.", "On 27 k-points, with the screening and the empty bands cut off at 100 eV, G₀W₀'s gap is an unconverged 2.32 eV between the final edge states. Extrapolating the mesh, from 16 and 27 points, changes that by +0.05 eV. The DFT code's own correction for the incomplete basis, taken from two further runs on that finer mesh, one without it and one with it and with the program's own choice of bands and screening cutoff, changes it by +0.25 eV. The numerical error is about ±0.25 eV, mostly from the basis. The basis's share of that error isn't measured for this crystal, but is taken as 40% of the correction, and at least 0.25 eV.", "The compact d levels of Ag converge very slowly with the basis in GW, so where they form a band edge, the gap rests on the DFT code's correction for that basis, and may be off by a few tenths of an eV.", "As is usual, this G₀W₀ takes only the self-energy's diagonal, and linearises the quasiparticle equation. The weights Z are from the runs without the basis correction.", "The DFT code gives the quasiparticle levels and their correction for the basis, and our own scripts extrapolate them in k-points and interpolate them onto a denser mesh of k-points."]}, "run_times": {"this_property": ["G₀W₀@r²SCAN quasiparticle energies with their ground state, 2 runs (8 atoms, 520 bands, 100 eV screening cutoff): 22 s (16 k-points) and 40 s (3×3×3 k-mesh) on 4 vCPUs (AMD EPYC).", "r²SCAN+rVV10 single point with band energies, 2 runs (8 atoms, 50 k-points): 8 s (bands at 13 k-points) and 17 s (bands at 1 k-point) on 4 vCPUs (Intel Xeon).", "G₀W₀@r²SCAN quasiparticle energies without the basis correction, with their ground state (8 atoms, 3×3×3 k-mesh, 520 bands, 100 eV screening cutoff): 71 s on 4 vCPUs (Intel Xeon).", "G₀W₀@r²SCAN quasiparticle energies with the basis correction, with their ground state (8 atoms, 3×3×3 k-mesh, 323 bands, 101 eV screening cutoff): 64 s on 4 vCPUs (Intel Xeon).", "r²SCAN single point, 2 runs (8 atoms): 8 s (50 k-points) and 30 s (200 k-points) on 4 vCPUs.", "r²SCAN single point with band energies, 3 runs (8 atoms, 50 k-points): from 6 s (bands at 1 k-point) to 18 s (bands at 106 k-points) on 4 vCPUs (AMD EPYC), summing to 33 s.", "r²SCAN+SOC single point with band energies (8 atoms, 50 k-points, with a search for the band edges over many further k-points): 69 s on 4 vCPUs (Intel Xeon Platinum 8259CL).", "Together these used 24 vCPU-minutes."]}}